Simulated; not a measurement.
{"formula": "NaTa3O8", "space_group": "Ibam", "property": "point defect", "of": {"defect": "Ta on Na's site"}, "method": {"name": "HSE06 supercell at one k-point, with the atoms held where r²SCAN left them after a search in PBEsol, and corrected for its size", "program": "VASP 6.6.1, with our DFT code for the band gap and the permittivities, and pydefect 0.10.1 for the correction"}, "notes": ["Charges from +4 to +2 were calculated, in a supercell of 96 atoms whose images lie 10.1 Å apart. There, at one mean-value k-point, away from Γ, VASP relaxed eleven defect structures with PBEsol, and then, with r²SCAN, the best at each charge that the defect held. A relaxation stops, often at its first step in the second functional, once it is predicted to gain under 4 meV more in the first or 8 meV in the second, and that gain is counted. One that runs out of steps may have up to 50 meV left. The size correction (after Kumagai and Oba) uses a static permittivity of 22 to 74 by axis.", "Where Ta has a partly filled d or f shell, its levels are less sure, since its structures and spins come from semilocal functionals, and a hybrid too can misplace such a shell.", "Each charge's spin was chosen at a k-point that splits degenerate levels, and in PBEsol unless another came close there, so a higher one may be the true one. Only the nearest neighbours are listed, so longer bonds may be left out.", "In such a compound of Ta, HSE06's gap may be too wide as well as too narrow, and the levels' depths err with it.", "The remaining notes are on the crystal's structure and ground state.", "A real form can lie above another if it is made at high pressure or temperature. DFT can also misrank two forms, as r²SCAN puts rutile above anatase, and hcp Co above bcc.", "In a wide-gap oxide of Ti, V, Nb, Ta, Mo or W, the gap in r²SCAN is typically 0 to 15% below the measured edge of absorption, by our tests."], "caution": "Some of these results are doubtful; see the notes after them.", "values": {"host_band_gap_eV": 4.23, "stable_charges": null, "transition_levels": [{"charges": "+4/+3", "above_valence_band_eV": 3.65, "below_conduction_band_eV": 0.58}, {"charges": "+3/+1", "above_valence_band_eV": null, "below_conduction_band_eV": null}, {"charges": "+1/0", "above_valence_band_eV": null, "below_conduction_band_eV": null}]}, "structure": {"cell": {"a": 7.244, "b": 10.411, "c": 7.024}, "sites": [["Na", "4a", 0, 0, 0.25], ["Ta", "4b", 0.5, 0, 0.25], ["Ta", "8j", 0.2395, 0.2628, 0], ["O", "8j", 0.0112, 0.8272, 0], ["O", "8j", 0.115, 0.4298, 0], ["O", "16k", 0.1947, 0.358, 0.2968]], "relaxed_in": "r²SCAN", "starting_structure": "a measured one from the Crystallography Open Database"}, "ground_state": {"method": "r²SCAN", "program": "our DFT code", "energy_above_hull_meV_per_atom": 8, "magnetic_order": "none"}, "notes_on_the_results": {"notes": ["VASP then ran HSE06 on three of the defect's structures and on the perfect cell, with the atoms held. Those are the states that were stable in r²SCAN or might become so, with any other spin that lay lowest in PBEsol but that neither of the two could hold, and the hybrid hasn't tested any other charge. The valence-band top is the perfect cell's highest level, moved by r²SCAN's step from its k-point to the true top, and the gap of 4.2 eV is HSE06's by our DFT code. These values leave out spin–orbit coupling, which hardly changes the ground state's gap.", "As the Fermi level rises through the gap, the defect's charge seems to go from +4 to +3, then +1, then 0. (+4/+3) lies 3.65 eV above the valence-band top and 0.58 eV below the conduction-band bottom. (+3/+1) isn't settled: at a charge of +1, its electron might trap itself in so polar a crystal, and no distortion that would trap it was calculated. (+1/0) isn't settled: at a charge of +1, its electron might trap itself in so polar a crystal, and no distortion that would trap it was calculated. It isn't known whether the defect can turn negative.", "Counting from the valence-band top, the study from r²SCAN's energies, in the same gap, has (+4/+3) at 3.50 eV; (+3/+2) not settled; (+2/+1) not settled; (+1/0) not settled. That study's energy at a charge of +3 isn't plain r²SCAN's, whose self-interaction tends to spread a carrier. The trapped electron's energy is taken from its orbital, as calculated in the same structure without that carrier. Not all of that study's levels are settled.", "At a charge of +4, it has 6 O at 2.01 to 2.16 Å, where Na had 8 O at 2.52 to 2.68 Å (of which 2 O are now 3.15 Å away), and lies 0.5 Å off the site. At a charge of +3, with one unpaired electron and 91% of the atoms' spin on one Ta, it has 6 O at 2.13 to 2.16 Å, where Na had 8 O at 2.52 to 2.68 Å (of which 2 O are now 2.99 Å away), and lies 0.4 Å off the site. At a charge of +2, it has 5 O at 1.98 to 2.20 Å, where Na had 8 O at 2.52 to 2.68 Å (of which 3 O are now 3.00 to 3.63 Å away), and lies 0.9 Å off the site.", "With self-interaction taken out, the study in r²SCAN traps an electron 0.73 eV from the conduction-band bottom, at a charge of +3. Methods can differ by half an eV or more on such a carrier, even on one structure.", "The remaining notes are on the crystal's structure and ground state.", "The crystal lies 8 meV per atom above another structure of this formula, one built by analogy with a form of LiTa₃O₈, in space group C2/c."], "on_the_method": {"known_error": "This sort of defect wasn't checked systematically, but donors' levels deeper than 0.1 eV were 0.3 eV from measured ones on average, and anion vacancies' 0.5 eV."}}, "run_times": {"this_property": ["Our DFT code, r²SCAN single point (24 atoms, 48 k-points): 17 s on 4 vCPUs (Intel Xeon Platinum 8488C).", "Our DFT code, HSE06 single point with band energies (24 atoms, 3×3×3 k-mesh, bands at 3 k-points): 69 s on 16 vCPUs (Intel Xeon).", "Our DFT code, r²SCAN single point with band energies (24 atoms, 4×4×4 k-mesh, bands at 4 k-points): 18 s on 4 vCPUs (Intel Xeon).", "Our DFT code, r²SCAN DFPT Γ-point phonons, permittivity and Born charges with their ground state (24 atoms, 48 k-points, further k-points of its own for the field's response): 2.7 min on 4 vCPUs (Intel Xeon 6975P-C).", "pydefect, finite-size charge corrections, 22 runs: 2 to 5 s each on 4 vCPUs (AMD EPYC), summing to 61 s.", "Its runs, timed or not, include those on the perfect crystal, and the semilocal search for the defect's structures."]}}